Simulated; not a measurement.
{"series": "On fluorinated bixbyite Y₂O₃(111), with 3.1 F per nm², one Y atom takes one H after another", "what_changes": "their number", "about": "These values are gathered from the members' own records, and the series may have further members that aren't given here. A pair of members is compared in the methods that have both. The methods disagree on it if two put it in opposite orders, each by more than any stated margin, and it's otherwise too close to tell if one is within that margin. Signs are counted likewise. A percentage is null where the mean size is within the margin. Agreement between methods doesn't show that they're right.", "quantities": [{"quantity": "the energy to take up the last ligand from its acid, in eV", "methods_and_checks": ["A model of a step in thermal atomic layer etching. Materials and reagents are varied systematically, so this pair needn't be a known or workable etch. Each value is the energy of its equation's right side less the left, so a large positive one is a very unfavourable step. What isn't in square brackets is a gas. Each gas is the one written molecule, though some would condense or form dimers, as those of Al and Ga do strongly. Plane-wave PAW DFT, with no zero-point terms. Learned potentials proposed the structures, r²SCAN+rVV10 converged them, and any other method is a single point on those. RPBE has no dispersion term, so can put a state that dispersion binds, as it does a large adsorbed molecule, far too high. This sort missed our check against the temperatures at which chlorosilanes and TiCl₄ begin to etch fluoride powders, which tests only an order. Over 17 cases, the energy of an atom's whole removal from one flat face in r²SCAN+rVV10 put 28 of 38 like pairs (74%) in the measured order, where the mark was 75% and chance gives 50%. Those cases rest on seven slabs, and no other ligand or sort of surface was tested. With two or more ligands on the atom, one search alone can miss a far lower form. "], "members": [{"member": "1", "note": "[surface] + H₂ → [Y with 1 H] + HF.", "r²SCAN+rVV10": 2.48, "HSE06-D3(BJ)": 2.24, "rev-vdW-DF2": 2.38, "RPBE": 2.19, "ωB97M-V": 2.38}, {"member": "2", "note": "[Y with 1 H] + H₂ → [Y with 2 H] + HF. With 2 H, a form with a ligand on a neighbouring atom may lie lower.", "r²SCAN+rVV10": 2.48, "HSE06-D3(BJ)": 2.24, "rev-vdW-DF2": 2.37, "RPBE": 2.18, "ωB97M-V": 2.38}, {"member": "3", "note": "[Y with 2 H] + H₂ → [Y with 3 H] + HF. With 2 H, a form with a ligand on a neighbouring atom may lie lower. With 3 H, a form with a ligand on a neighbouring atom may lie lower.", "r²SCAN+rVV10": 2.48, "HSE06-D3(BJ)": 2.24, "rev-vdW-DF2": 2.37, "RPBE": 2.18, "ωB97M-V": 2.38}], "agreement": {"margin": 0.03, "all methods but RPBE": {"on_each_member's_sign": {"agree": 3, "disagree": 0}, "on_each_pair's_order": {"agree": 0, "disagree": 0, "too_close_to_tell": 3}}, "all methods": {"on_each_member's_sign": {"agree": 3, "disagree": 0}, "on_each_pair's_order": {"agree": 0, "disagree": 0, "too_close_to_tell": 3}}, "HSE06-D3(BJ) against r²SCAN+rVV10": {"on_each_member's_sign": {"agree": 3, "disagree": 0}, "on_each_pair's_order": {"agree": 0, "disagree": 0, "too_close_to_tell": 3}, "mean_difference": -0.24, "mean_absolute_difference_as_percent_of_the_mean_size": 9.7, "mean_absolute_difference_in_changes_between_members_as_percent_of_their_mean_size": null}, "rev-vdW-DF2 against r²SCAN+rVV10": {"on_each_member's_sign": {"agree": 3, "disagree": 0}, "on_each_pair's_order": {"agree": 0, "disagree": 0, "too_close_to_tell": 3}, "mean_difference": -0.107, "mean_absolute_difference_as_percent_of_the_mean_size": 4.3, "mean_absolute_difference_in_changes_between_members_as_percent_of_their_mean_size": null}, "ωB97M-V against r²SCAN+rVV10": {"on_each_member's_sign": {"agree": 3, "disagree": 0}, "on_each_pair's_order": {"agree": 0, "disagree": 0, "too_close_to_tell": 3}, "mean_difference": -0.1, "mean_absolute_difference_as_percent_of_the_mean_size": 4.0, "mean_absolute_difference_in_changes_between_members_as_percent_of_their_mean_size": null}, "RPBE against r²SCAN+rVV10": {"on_each_member's_sign": {"agree": 3, "disagree": 0}, "on_each_pair's_order": {"agree": 0, "disagree": 0, "too_close_to_tell": 3}, "mean_difference": -0.297, "mean_absolute_difference_as_percent_of_the_mean_size": 12.0, "mean_absolute_difference_in_changes_between_members_as_percent_of_their_mean_size": null}}}, {"quantity": "the energy for the atom to leave with its ligands, in eV", "methods_and_checks": ["A model of a step in thermal atomic layer etching. Materials and reagents are varied systematically, so this pair needn't be a known or workable etch. Each value is the energy of its equation's right side less the left, so a large positive one is a very unfavourable step. What isn't in square brackets is a gas. Each gas is the one written molecule, though some would condense or form dimers, as those of Al and Ga do strongly. Plane-wave PAW DFT, with no zero-point terms. Learned potentials proposed the structures, r²SCAN+rVV10 converged them, and any other method is a single point on those. RPBE has no dispersion term, so can put a state that dispersion binds, as it does a large adsorbed molecule, far too high. This sort missed our check against the temperatures at which chlorosilanes and TiCl₄ begin to etch fluoride powders, which tests only an order. Over 17 cases, the energy of an atom's whole removal from one flat face in r²SCAN+rVV10 put 28 of 38 like pairs (74%) in the measured order, where the mark was 75% and chance gives 50%. Those cases rest on seven slabs, and no other ligand or sort of surface was tested. With two or more ligands on the atom, one search alone can miss a far lower form. "], "members": [{"member": "1", "note": "[Y with 1 H] → [vacancy] + YHF₂.", "r²SCAN+rVV10": 8.49, "HSE06-D3(BJ)": 8.3, "rev-vdW-DF2": 7.65, "RPBE": 5.93, "ωB97M-V": 8.75}, {"member": "2", "note": "[Y with 2 H] → [vacancy] + YH₂F. With 2 H, a form with a ligand on a neighbouring atom may lie lower.", "r²SCAN+rVV10": 8.5, "HSE06-D3(BJ)": 8.38, "rev-vdW-DF2": 7.74, "RPBE": 6.12, "ωB97M-V": 8.74}, {"member": "3", "note": "[Y with 3 H] → [vacancy] + YH₃. With 3 H, a form with a ligand on a neighbouring atom may lie lower.", "r²SCAN+rVV10": 8.6, "HSE06-D3(BJ)": 8.55, "rev-vdW-DF2": 7.95, "RPBE": 6.41, "ωB97M-V": 8.81}], "agreement": {"margin": 0.03, "all methods but RPBE": {"on_each_member's_sign": {"agree": 3, "disagree": 0}, "on_each_pair's_order": {"agree": 2, "disagree": 0, "too_close_to_tell": 1}}, "all methods": {"on_each_member's_sign": {"agree": 3, "disagree": 0}, "on_each_pair's_order": {"agree": 2, "disagree": 0, "too_close_to_tell": 1}}, "HSE06-D3(BJ) against r²SCAN+rVV10": {"on_each_member's_sign": {"agree": 3, "disagree": 0}, "on_each_pair's_order": {"agree": 2, "disagree": 0, "too_close_to_tell": 1}, "mean_difference": -0.12, "mean_absolute_difference_as_percent_of_the_mean_size": 1.4, "mean_absolute_difference_in_changes_between_members_as_percent_of_their_mean_size": 127.3}, "rev-vdW-DF2 against r²SCAN+rVV10": {"on_each_member's_sign": {"agree": 3, "disagree": 0}, "on_each_pair's_order": {"agree": 2, "disagree": 0, "too_close_to_tell": 1}, "mean_difference": -0.75, "mean_absolute_difference_as_percent_of_the_mean_size": 8.8, "mean_absolute_difference_in_changes_between_members_as_percent_of_their_mean_size": 172.7}, "ωB97M-V against r²SCAN+rVV10": {"on_each_member's_sign": {"agree": 3, "disagree": 0}, "on_each_pair's_order": {"agree": 2, "disagree": 0, "too_close_to_tell": 1}, "mean_difference": 0.237, "mean_absolute_difference_as_percent_of_the_mean_size": 2.8, "mean_absolute_difference_in_changes_between_members_as_percent_of_their_mean_size": 45.5}, "RPBE against r²SCAN+rVV10": {"on_each_member's_sign": {"agree": 3, "disagree": 0}, "on_each_pair's_order": {"agree": 2, "disagree": 0, "too_close_to_tell": 1}, "mean_difference": -2.38, "mean_absolute_difference_as_percent_of_the_mean_size": 27.9, "mean_absolute_difference_in_changes_between_members_as_percent_of_their_mean_size": 336.4}}}, {"quantity": "the energy of the whole removal from this site, in eV", "methods_and_checks": ["A model of a step in thermal atomic layer etching. Materials and reagents are varied systematically, so this pair needn't be a known or workable etch. Each value is the energy of its equation's right side less the left, so a large positive one is a very unfavourable step. What isn't in square brackets is a gas. Each gas is the one written molecule, though some would condense or form dimers, as those of Al and Ga do strongly. Plane-wave PAW DFT, with no zero-point terms. Learned potentials proposed the structures, r²SCAN+rVV10 converged them, and any other method is a single point on those. RPBE has no dispersion term, so can put a state that dispersion binds, as it does a large adsorbed molecule, far too high. This sort missed our check against the temperatures at which chlorosilanes and TiCl₄ begin to etch fluoride powders, which tests only an order. Over 17 cases, the energy of an atom's whole removal from one flat face in r²SCAN+rVV10 put 28 of 38 like pairs (74%) in the measured order, where the mark was 75% and chance gives 50%. Those cases rest on seven slabs, and no other ligand or sort of surface was tested. With two or more ligands on the atom, one search alone can miss a far lower form. "], "members": [{"member": "1", "note": "[surface] + H₂ → [vacancy] + YHF₂ + HF.", "r²SCAN+rVV10": 10.97, "HSE06-D3(BJ)": 10.55, "rev-vdW-DF2": 10.03, "RPBE": 8.12, "ωB97M-V": 11.13}, {"member": "2", "note": "[surface] + 2 H₂ → [vacancy] + YH₂F + 2 HF.", "r²SCAN+rVV10": 13.46, "HSE06-D3(BJ)": 12.87, "rev-vdW-DF2": 12.49, "RPBE": 10.49, "ωB97M-V": 13.5}, {"member": "3", "note": "[surface] + 3 H₂ → [vacancy] + YH₃ + 3 HF.", "r²SCAN+rVV10": 16.03, "HSE06-D3(BJ)": 15.27, "rev-vdW-DF2": 15.07, "RPBE": 12.95, "ωB97M-V": 15.96}], "agreement": {"margin": 0.03, "all methods but RPBE": {"on_each_member's_sign": {"agree": 3, "disagree": 0}, "on_each_pair's_order": {"agree": 3, "disagree": 0}}, "all methods": {"on_each_member's_sign": {"agree": 3, "disagree": 0}, "on_each_pair's_order": {"agree": 3, "disagree": 0}}, "HSE06-D3(BJ) against r²SCAN+rVV10": {"on_each_member's_sign": {"agree": 3, "disagree": 0}, "on_each_pair's_order": {"agree": 3, "disagree": 0}, "mean_difference": -0.59, "mean_absolute_difference_as_percent_of_the_mean_size": 4.4, "mean_absolute_difference_in_changes_between_members_as_percent_of_their_mean_size": 6.7}, "rev-vdW-DF2 against r²SCAN+rVV10": {"on_each_member's_sign": {"agree": 3, "disagree": 0}, "on_each_pair's_order": {"agree": 3, "disagree": 0}, "mean_difference": -0.957, "mean_absolute_difference_as_percent_of_the_mean_size": 7.1, "mean_absolute_difference_in_changes_between_members_as_percent_of_their_mean_size": 0.6}, "ωB97M-V against r²SCAN+rVV10": {"on_each_member's_sign": {"agree": 3, "disagree": 0}, "on_each_pair's_order": {"agree": 3, "disagree": 0}, "mean_difference": 0.0433, "mean_absolute_difference_as_percent_of_the_mean_size": 0.7, "mean_absolute_difference_in_changes_between_members_as_percent_of_their_mean_size": 4.5}, "RPBE against r²SCAN+rVV10": {"on_each_member's_sign": {"agree": 3, "disagree": 0}, "on_each_pair's_order": {"agree": 3, "disagree": 0}, "mean_difference": -2.97, "mean_absolute_difference_as_percent_of_the_mean_size": 22.0, "mean_absolute_difference_in_changes_between_members_as_percent_of_their_mean_size": 4.5}}}, {"quantity": "the energy to take up the last ligand from another reagent, in eV", "methods_and_checks": ["A model of a step in thermal atomic layer etching. Materials and reagents are varied systematically, so this pair needn't be a known or workable etch. Each value is the energy of its equation's right side less the left, so a large positive one is a very unfavourable step. What isn't in square brackets is a gas. Each gas is the one written molecule, though some would condense or form dimers, as those of Al and Ga do strongly. Plane-wave PAW DFT, with no zero-point terms. Learned potentials proposed the structures, r²SCAN+rVV10 converged them, and any other method is a single point on those. RPBE has no dispersion term, so can put a state that dispersion binds, as it does a large adsorbed molecule, far too high. This sort missed our check against the temperatures at which chlorosilanes and TiCl₄ begin to etch fluoride powders, which tests only an order. Over 17 cases, the energy of an atom's whole removal from one flat face in r²SCAN+rVV10 put 28 of 38 like pairs (74%) in the measured order, where the mark was 75% and chance gives 50%. Those cases rest on seven slabs, and no other ligand or sort of surface was tested. With two or more ligands on the atom, one search alone can miss a far lower form. "], "members": [{"member": "1", "note": "[surface] + SiH₄ → [Y with 1 H] + SiH₃F.", "r²SCAN+rVV10": 1.32, "HSE06-D3(BJ)": 1.25, "rev-vdW-DF2": 1.28, "RPBE": 1.21, "ωB97M-V": 1.28}, {"member": "2", "note": "[Y with 1 H] + SiH₄ → [Y with 2 H] + SiH₃F. With 2 H, a form with a ligand on a neighbouring atom may lie lower.", "r²SCAN+rVV10": 1.32, "HSE06-D3(BJ)": 1.24, "rev-vdW-DF2": 1.27, "RPBE": 1.21, "ωB97M-V": 1.28}, {"member": "3", "note": "[Y with 2 H] + SiH₄ → [Y with 3 H] + SiH₃F. With 2 H, a form with a ligand on a neighbouring atom may lie lower. With 3 H, a form with a ligand on a neighbouring atom may lie lower.", "r²SCAN+rVV10": 1.32, "HSE06-D3(BJ)": 1.24, "rev-vdW-DF2": 1.27, "RPBE": 1.2, "ωB97M-V": 1.28}], "agreement": {"margin": 0.03, "all methods but RPBE": {"on_each_member's_sign": {"agree": 3, "disagree": 0}, "on_each_pair's_order": {"agree": 0, "disagree": 0, "too_close_to_tell": 3}}, "all methods": {"on_each_member's_sign": {"agree": 3, "disagree": 0}, "on_each_pair's_order": {"agree": 0, "disagree": 0, "too_close_to_tell": 3}}, "HSE06-D3(BJ) against r²SCAN+rVV10": {"on_each_member's_sign": {"agree": 3, "disagree": 0}, "on_each_pair's_order": {"agree": 0, "disagree": 0, "too_close_to_tell": 3}, "mean_difference": -0.0767, "mean_absolute_difference_as_percent_of_the_mean_size": 5.8, "mean_absolute_difference_in_changes_between_members_as_percent_of_their_mean_size": null}, "rev-vdW-DF2 against r²SCAN+rVV10": {"on_each_member's_sign": {"agree": 3, "disagree": 0}, "on_each_pair's_order": {"agree": 0, "disagree": 0, "too_close_to_tell": 3}, "mean_difference": -0.0467, "mean_absolute_difference_as_percent_of_the_mean_size": 3.5, "mean_absolute_difference_in_changes_between_members_as_percent_of_their_mean_size": null}, "ωB97M-V against r²SCAN+rVV10": {"on_each_member's_sign": {"agree": 3, "disagree": 0}, "on_each_pair's_order": {"agree": 0, "disagree": 0, "too_close_to_tell": 3}, "mean_difference": -0.04, "mean_absolute_difference_as_percent_of_the_mean_size": 3.0, "mean_absolute_difference_in_changes_between_members_as_percent_of_their_mean_size": null}, "RPBE against r²SCAN+rVV10": {"on_each_member's_sign": {"agree": 3, "disagree": 0}, "on_each_pair's_order": {"agree": 0, "disagree": 0, "too_close_to_tell": 3}, "mean_difference": -0.113, "mean_absolute_difference_as_percent_of_the_mean_size": 8.6, "mean_absolute_difference_in_changes_between_members_as_percent_of_their_mean_size": null}}}, {"quantity": "the energy of the whole removal from this site by that reagent, in eV", "methods_and_checks": ["A model of a step in thermal atomic layer etching. Materials and reagents are varied systematically, so this pair needn't be a known or workable etch. Each value is the energy of its equation's right side less the left, so a large positive one is a very unfavourable step. What isn't in square brackets is a gas. Each gas is the one written molecule, though some would condense or form dimers, as those of Al and Ga do strongly. Plane-wave PAW DFT, with no zero-point terms. Learned potentials proposed the structures, r²SCAN+rVV10 converged them, and any other method is a single point on those. RPBE has no dispersion term, so can put a state that dispersion binds, as it does a large adsorbed molecule, far too high. This sort missed our check against the temperatures at which chlorosilanes and TiCl₄ begin to etch fluoride powders, which tests only an order. Over 17 cases, the energy of an atom's whole removal from one flat face in r²SCAN+rVV10 put 28 of 38 like pairs (74%) in the measured order, where the mark was 75% and chance gives 50%. Those cases rest on seven slabs, and no other ligand or sort of surface was tested. With two or more ligands on the atom, one search alone can miss a far lower form. "], "members": [{"member": "1", "note": "[surface] + SiH₄ → [vacancy] + YHF₂ + SiH₃F.", "r²SCAN+rVV10": 9.81, "HSE06-D3(BJ)": 9.55, "rev-vdW-DF2": 8.93, "RPBE": 7.15, "ωB97M-V": 10.03}, {"member": "2", "note": "[surface] + 2 SiH₄ → [vacancy] + YH₂F + 2 SiH₃F.", "r²SCAN+rVV10": 11.14, "HSE06-D3(BJ)": 10.87, "rev-vdW-DF2": 10.29, "RPBE": 8.54, "ωB97M-V": 11.3}, {"member": "3", "note": "[surface] + 3 SiH₄ → [vacancy] + YH₃ + 3 SiH₃F.", "r²SCAN+rVV10": 12.56, "HSE06-D3(BJ)": 12.27, "rev-vdW-DF2": 11.77, "RPBE": 10.03, "ωB97M-V": 12.65}], "agreement": {"margin": 0.03, "all methods but RPBE": {"on_each_member's_sign": {"agree": 3, "disagree": 0}, "on_each_pair's_order": {"agree": 3, "disagree": 0}}, "all methods": {"on_each_member's_sign": {"agree": 3, "disagree": 0}, "on_each_pair's_order": {"agree": 3, "disagree": 0}}, "HSE06-D3(BJ) against r²SCAN+rVV10": {"on_each_member's_sign": {"agree": 3, "disagree": 0}, "on_each_pair's_order": {"agree": 3, "disagree": 0}, "mean_difference": -0.273, "mean_absolute_difference_as_percent_of_the_mean_size": 2.4, "mean_absolute_difference_in_changes_between_members_as_percent_of_their_mean_size": 1.1}, "rev-vdW-DF2 against r²SCAN+rVV10": {"on_each_member's_sign": {"agree": 3, "disagree": 0}, "on_each_pair's_order": {"agree": 3, "disagree": 0}, "mean_difference": -0.84, "mean_absolute_difference_as_percent_of_the_mean_size": 7.5, "mean_absolute_difference_in_changes_between_members_as_percent_of_their_mean_size": 3.3}, "ωB97M-V against r²SCAN+rVV10": {"on_each_member's_sign": {"agree": 3, "disagree": 0}, "on_each_pair's_order": {"agree": 3, "disagree": 0}, "mean_difference": 0.157, "mean_absolute_difference_as_percent_of_the_mean_size": 1.4, "mean_absolute_difference_in_changes_between_members_as_percent_of_their_mean_size": 4.7}, "RPBE against r²SCAN+rVV10": {"on_each_member's_sign": {"agree": 3, "disagree": 0}, "on_each_pair's_order": {"agree": 3, "disagree": 0}, "mean_difference": -2.6, "mean_absolute_difference_as_percent_of_the_mean_size": 23.2, "mean_absolute_difference_in_changes_between_members_as_percent_of_their_mean_size": 4.7}}}]}